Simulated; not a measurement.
{"material": "amorphous Si₀.₈Zr₀.₂O₂ on monolayer WSe₂", "family": "amorphous insulators on monolayer channels", "design": {"channel": "WSe2", "host": "Si", "guest": "Zr", "share": 0.2, "nitrogen": 0}, "what": "one periodic stack of amorphous Si₀.₈Zr₀.₂O₂ and monolayer WSe₂, with two interfaces", "formula": "W12Zr9H8O94Se24Si36", "method": "A stack is periodic, with one perfect trigonal prismatic sheet of 12 formula units between the two faces of a film of the insulator. The film was melted and quenched alone by the learned potential PET-MAD, with every mass set to 25 u, and four hydrogens on each face, which extra anions balance (two H₂O in an oxide). Restraints kept it within 21 Å, the anions apart, and each hydrogen on an anion near its face. That potential, with D3's dispersion, laid the sheet on the film and set the stack's height. Then r²SCAN+rVV10 relaxed its atoms for up to about eight steps at Γ, and r²SCAN at one other k-point lined up the sheet and the film's middle by the potentials at their atoms. The insulator's edges are medians over 6 cells of the glass alone, which PET-MAD quenched and r²SCAN relaxed. They are from PBE0 with 1/ε∞ of exact exchange, in one snapshot of PET-MAD's zero-point and 300 K vibrations. The sheet is cut from the 2H crystal, as r²SCAN+rVV10 relaxes that. Its edges are the free sheet's in HSE06, each moved as spin–orbit coupling moves r²SCAN's. The code is our DFT code, but for the crystal, the spin–orbit shifts and the glass's ε∞, which are VASP's.", "check_against_measurements": {"summary": "This method failed its check, against 20 barriers for holes by photoemission on MoS₂ and WS₂ of one or more layers. A change of insulator was 1.31 eV off (root mean square), where 0.5 was allowed and predicting no change gives 1.28. The values were 1.0 eV off, and the worst, one each of TiO₂ and ZnO, 2.5 eV. Three changes of channel on silica were 0.95 eV off, against 0.57. Six conduction edges by internal photoemission were from 0.4 eV too low to 1.4 eV too high. These figures are from before hydrogen was tethered to the anions in the melt. The channel's gap, which the barrier for electrons subtracts, is unchecked, as are the density, the permittivity and the bonds.", "properties": {}}, "caveats": ["The barriers rest on the dipoles of the film's faces, which the potential and the assumed amount of hydrogen set, and the standard errors leave that out. The potential feels no long-range field, and nothing keeps a film unpolarised. So a stack's barriers are for the film's middle, between faces whose own can differ by 2 eV. An insulator that is grown on a sheet may meet it quite differently, and its screening of the sheet's gap isn't included.", "A stack has a gap if r²SCAN gives it over 0.3 eV at its one k-point. The others are averaged in, and the mean is unsound if they are the majority.", "By our own rule, a cell is partly crystallised if its cations' strongest Bragg peak is over half a perfect crystal's. Glassy ones have 0.15 to 0.4 of it, and some lie between.", "The hybrid's gaps of these glasses can miss those of real films by about 2 eV either way. Silica's is 9.9 eV against a measured 8.9 (Afanas'ev and Stesmans, 2000).", "The quick quench leaves defects in some films, such as molecules of water, or silicon with under four anions."], "against_photoemission": "This very pair wasn't compared. In the check's SiO₂ on multilayer WSe₂, the insulator's conduction edge over the channel's valence edge is 0.41 eV below one group's measured value. This design may miss by another amount.", "this_stack": {"electron_barrier_ev": 2.18, "hole_barrier_ev": 5.039, "r2scan_gap_at_one_k_point_ev": 2.3}, "mean_of_all_stacks": {"electron_barrier_ev": 2.166, "hole_barrier_ev": 5.052, "percent_with_a_gap": 100.0}, "partly_crystallised": false, "strongest_bragg_peak_of_the_cations": 0.163, "closest_pair_across_without_hydrogen": {"atoms": "Se–O", "angstrom": 3.05}, "hydrogens_on_no_anion": 0, "oxygens_with_two_or_more_hydrogens": 1, "silicons_with_under_four_anions": 0, "quench_ps": 14.1, "structure_from_learned_potential": {"lattice_angstrom": [[11.424, 0.0, 0.0], [-5.712, 9.894, 0.0], [0.0, 0.0, 26.603]], "sites_fractional": [["W", 0.1699, 0.6773, 0.0661], ["Se", 0.8368, 0.343, 0.0027], ["Se", 0.8366, 0.3435, 0.1273], ["W", 0.3364, 0.0097, 0.0658], ["Se", 0.0038, 0.6767, 0.0029], ["Se", 0.0019, 0.6764, 0.1279], ["W", 0.1695, 0.1759, 0.0657], ["Se", 0.8361, 0.8431, 0.0026], ["Se", 0.8367, 0.844, 0.1274], ["W", 0.3362, 0.5102, 0.0663], ["Se", 0.0036, 0.1769, 0.0029], ["Se", 0.0027, 0.1762, 0.1279], ["W", 0.503, 0.8442, 0.0664], ["Se", 0.1699, 0.5106, 0.0042], ["Se", 0.1689, 0.5098, 0.1285], ["W", 0.5023, 0.3423, 0.0655], ["Se", 0.1703, 0.01, 0.0029], ["Se", 0.1693, 0.0095, 0.1283], ["W", 0.6701, 0.6771, 0.0657], ["Se", 0.3359, 0.3436, 0.0035], ["Se", 0.3359, 0.3426, 0.1283], ["W", 0.8365, 0.01, 0.0652], ["Se", 0.5033, 0.6778, 0.0044], ["Se", 0.5036, 0.677, 0.1287], ["W", 0.6695, 0.1765, 0.0653], ["Se", 0.3369, 0.843, 0.0034], ["Se", 0.3361, 0.8437, 0.1289], ["W", 0.8359, 0.5096, 0.0651], ["Se", 0.5025, 0.176, 0.0028], ["Se", 0.5035, 0.1768, 0.1282], ["W", 0.0031, 0.8436, 0.0653], ["Se", 0.6688, 0.5097, 0.0029], ["Se", 0.6689, 0.5091, 0.1276], ["W", 0.0029, 0.3431, 0.0656], ["Se", 0.669, 0.0093, 0.0031], ["Se", 0.6709, 0.0113, 0.1283], ["O", 0.7269, 0.0099, 0.4272], ["Zr", 0.8471, 0.3729, 0.6899], ["O", 0.7551, 0.9844, 0.6999], ["O", 0.9626, 0.1774, 0.5165], ["Si", 0.3965, 0.4698, 0.5213], ["O", 0.9204, 0.4987, 0.4179], ["Zr", 0.2953, 0.05, 0.4216], ["O", 0.7344, 0.6809, 0.7044], ["O", 0.4911, 0.924, 0.2537], ["O", 0.5621, 0.6353, 0.6347], ["O", 0.0356, 0.3103, 0.7954], ["O", 0.0164, 0.1742, 0.3785], ["O", 0.5415, 0.8165, 0.8504], ["Si", 0.81, 0.7729, 0.3675], ["Zr", 0.8122, 0.9849, 0.4891], ["Si", 0.5509, 0.2914, 0.7441], ["O", 0.9803, 0.6944, 0.5043], ["O", 0.8833, 0.1163, 0.612], ["Si", 0.2277, 0.5788, 0.7007], ["O", 0.4348, 0.9722, 0.5579], ["O", 0.841, 0.8255, 0.2448], ["O", 0.2676, 0.3353, 0.5012], ["Si", 0.8329, 0.1005, 0.7406], ["O", 0.3347, 0.1212, 0.5957], ["O", 0.0319, 0.3343, 0.2344], ["O", 0.5255, 0.446, 0.5198], ["O", 0.6051, 0.641, 0.8872], ["O", 0.3199, 0.2054, 0.2927], ["O", 0.7945, 0.3246, 0.241], ["Si", 0.0108, 0.2052, 0.5756], ["Si", 0.6378, 0.7532, 0.8423], ["Si", 0.5915, 0.223, 0.4049], ["Si", 0.1874, 0.6996, 0.8001], ["Si", 0.2402, 0.5003, 0.8651], ["Si", 0.1862, 0.3497, 0.7744], ["O", 0.4713, 0.8263, 0.4425], ["O", 0.5313, 0.7347, 0.2955], ["O", 0.7946, 0.5632, 0.2403], ["O", 0.2795, 0.4179, 0.8243], ["Si", 0.2367, 0.1242, 0.724], ["O", 0.2474, 0.1887, 0.407], ["Si", 0.8687, 0.4082, 0.3689], ["O", 0.7844, 0.8597, 0.627], ["O", 0.7968, 0.6061, 0.7912], ["O", 0.7259, 0.1153, 0.7774], ["O", 0.0145, 0.0258, 0.4622], ["O", 0.086, 0.3995, 0.8858], ["O", 0.1286, 0.17, 0.5847], ["Si", 0.8966, 0.5536, 0.7723], ["O", 0.6771, 0.7306, 0.3996], ["O", 0.8242, 0.2627, 0.8558], ["O", 0.1965, 0.2238, 0.7538], ["O", 0.9364, 0.7619, 0.389], ["Zr", 0.8875, 0.5796, 0.5656], ["O", 0.01, 0.0846, 0.2692], ["O", 0.1295, 0.3944, 0.4211], ["O", 0.2284, 0.6856, 0.7422], ["Si", 0.4066, 0.0961, 0.5477], ["O", 0.0261, 0.6131, 0.8079], ["Si", 0.7487, 0.418, 0.2695], ["O", 0.9782, 0.3794, 0.3421], ["Si", 0.5744, 0.9564, 0.4108], ["O", 0.5921, 0.2435, 0.798], ["O", 0.6596, 0.968, 0.5292], ["O", 0.7589, 0.4514, 0.5185], ["Si", 0.0819, 0.3366, 0.365], ["Zr", 0.1443, 0.1459, 0.3281], ["Si", 0.9309, 1.0, 0.8305], ["O", 0.1532, 0.8765, 0.4484], ["Si", 0.8469, 0.7009, 0.2719], ["O", 0.5605, 0.9389, 0.3502], ["O", 0.4895, 0.4323, 0.3397], ["O", 0.8146, 0.4675, 0.3251], ["O", 0.3618, 0.4999, 0.5776], ["Si", 0.7352, 0.2457, 0.8047], ["O", 0.3171, 0.0795, 0.4976], ["O", 0.7427, 0.6643, 0.32], ["O", 0.3443, 0.6403, 0.6591], ["O", 0.5517, 0.23, 0.5407], ["O", 0.3077, 0.0946, 0.8439], ["Zr", 0.0299, 0.8919, 0.5081], ["O", 0.7958, 0.6392, 0.6129], ["O", 0.2234, 0.8483, 0.8193], ["O", 0.7373, 0.2634, 0.3848], ["O", 0.087, 0.5036, 0.668], ["O", 0.6519, 0.2937, 0.7009], ["Si", 0.4322, 0.635, 0.6116], ["O", 0.3433, 0.5451, 0.9112], ["O", 0.7913, 0.8731, 0.849], ["Si", 0.7609, 0.985, 0.6394], ["O", 0.3761, 0.6047, 0.3921], ["O", 0.1749, 0.9846, 0.7549], ["O", 0.8785, 0.9189, 0.3389], ["Si", 0.9732, 0.2732, 0.8527], ["O", 0.0436, 0.9533, 0.8365], ["O", 0.2286, 0.6443, 0.4649], ["O", 0.0798, 0.6046, 0.5753], ["O", 0.3989, 0.1922, 0.7261], ["O", 0.9054, 0.2401, 0.7085], ["O", 0.5855, 0.3286, 0.2739], ["Zr", 0.5198, 0.6136, 0.3511], ["O", 0.8769, 0.4123, 0.6145], ["O", 0.1391, 0.7266, 0.3691], ["Zr", 0.0807, 0.668, 0.4421], ["O", 0.1893, 0.348, 0.3229], ["Si", 0.3717, 0.6634, 0.4471], ["Si", 0.4678, 0.2952, 0.315], ["O", 0.6125, 0.6768, 0.7886], ["O", 0.9173, 0.5663, 0.7129], ["Si", 0.5411, 0.9212, 0.57], ["Si", 0.6017, 0.3631, 0.5067], ["O", 0.4582, 0.7584, 0.5753], ["Si", 0.5792, 0.8936, 0.294], ["O", 0.4811, 0.2021, 0.3613], ["O", 0.1672, 0.9704, 0.3523], ["Si", 0.7221, 0.7038, 0.6445], ["Si", 0.8647, 0.9552, 0.2798], ["O", 0.7375, 0.979, 0.2754], ["Si", 0.0436, 0.4756, 0.608], ["O", 0.578, 0.3153, 0.4473], ["O", 0.4323, 0.5995, 0.4864], ["Si", 0.185, 0.968, 0.8147], ["O", 0.6201, 0.9765, 0.6233], ["Si", 0.0678, 0.8068, 0.3493], ["O", 0.9996, 0.7612, 0.2935], ["Si", 0.6752, 0.6015, 0.7563], ["O", 0.5673, 0.4412, 0.7502], ["O", 0.836, 0.8378, 0.5156], ["O", 0.0749, 0.3644, 0.5864], ["O", 0.2538, 0.6359, 0.8379], ["O", 0.9652, 0.1305, 0.8668], ["Si", 0.1784, 0.0716, 0.6084], ["O", 0.0876, 0.9275, 0.5806], ["O", 0.5156, 0.0642, 0.4244], ["Zr", 0.1236, 0.2309, 0.4535], ["O", 0.9152, 0.0443, 0.774], ["O", 0.1712, 0.0845, 0.669], ["O", 0.2349, 0.4612, 0.7311], ["O", 0.8367, 0.3881, 0.7755], ["H", 0.0967, 0.3769, 0.2615], ["H", 0.011, 0.2411, 0.2376], ["H", 0.8871, 0.3376, 0.2415], ["H", 0.5296, 0.0174, 0.2441], ["H", 0.6541, 0.5928, 0.8861], ["H", 0.4448, 0.7622, 0.8461], ["H", 0.2908, 0.165, 0.8547], ["H", 0.4371, 0.5697, 0.9045]]}, "structure_after_r2scan": {"lattice_angstrom": [[11.424, 0.0, 0.0], [-5.712, 9.894, 0.0], [0.0, 0.0, 26.603]], "sites_fractional": [["W", 0.1771, 0.7099, 0.064], ["Se", 0.8446, 0.3766, 0.0004], ["Se", 0.8449, 0.3775, 0.1259], ["W", 0.3441, 0.0432, 0.0637], ["Se", 0.0114, 0.7099, 0.0006], ["Se", 0.0099, 0.71, 0.1264], ["W", 0.1772, 0.2091, 0.0636], ["Se", 0.8437, 0.8763, 0.0001], ["Se", 0.8443, 0.8773, 0.1257], ["W", 0.3439, 0.5433, 0.0638], ["Se", 0.011, 0.2101, 0.0006], ["Se", 0.0098, 0.2087, 0.1258], ["W", 0.5108, 0.8771, 0.0639], ["Se", 0.1774, 0.544, 0.0014], ["Se", 0.177, 0.5428, 0.1268], ["W", 0.5101, 0.3757, 0.0637], ["Se", 0.1778, 0.0432, 0.0006], ["Se", 0.1769, 0.0425, 0.1264], ["W", 0.6773, 0.7105, 0.0635], ["Se", 0.3438, 0.376, 0.0013], ["Se", 0.3435, 0.3759, 0.1266], ["W", 0.8436, 0.0429, 0.0629], ["Se", 0.5103, 0.7109, 0.0015], ["Se", 0.5111, 0.7102, 0.1267], ["W", 0.6778, 0.2104, 0.0634], ["Se", 0.3439, 0.8761, 0.001], ["Se", 0.3439, 0.8768, 0.1266], ["W", 0.8445, 0.5434, 0.0633], ["Se", 0.5106, 0.2097, 0.0008], ["Se", 0.5111, 0.2098, 0.1266], ["W", 0.0106, 0.8765, 0.0632], ["Se", 0.6771, 0.5429, 0.001], ["Se", 0.6772, 0.5433, 0.1259], ["W", 0.0109, 0.3768, 0.0635], ["Se", 0.6766, 0.0432, 0.0005], ["Se", 0.6782, 0.0441, 0.1264], ["O", 0.7248, 0.0037, 0.4272], ["Zr", 0.845, 0.3618, 0.6902], ["O", 0.7534, 0.9773, 0.7009], ["O", 0.9572, 0.1665, 0.5172], ["Si", 0.3918, 0.4563, 0.5213], ["O", 0.9152, 0.4889, 0.4187], ["Zr", 0.2918, 0.0399, 0.4207], ["O", 0.7326, 0.6749, 0.7051], ["O", 0.4791, 0.9161, 0.2577], ["O", 0.5637, 0.6289, 0.6334], ["O", 0.0342, 0.3023, 0.7954], ["O", 0.0138, 0.1674, 0.3796], ["O", 0.5478, 0.8137, 0.8501], ["Si", 0.8028, 0.7645, 0.3676], ["Zr", 0.8061, 0.9745, 0.4891], ["Si", 0.5511, 0.2837, 0.7444], ["O", 0.9758, 0.6846, 0.5049], ["O", 0.8767, 0.1096, 0.6126], ["Si", 0.2291, 0.5712, 0.7007], ["O", 0.4309, 0.9625, 0.5598], ["O", 0.8346, 0.8174, 0.245], ["O", 0.2619, 0.3192, 0.5032], ["Si", 0.8337, 0.0929, 0.7418], ["O", 0.3303, 0.1141, 0.5942], ["O", 0.0309, 0.3357, 0.2343], ["O", 0.5219, 0.4341, 0.5194], ["O", 0.6051, 0.6294, 0.8869], ["O", 0.3161, 0.1972, 0.2945], ["O", 0.7899, 0.316, 0.2421], ["Si", 0.0051, 0.1954, 0.5761], ["Si", 0.6408, 0.7457, 0.844], ["Si", 0.5891, 0.212, 0.4051], ["Si", 0.1901, 0.6919, 0.7997], ["Si", 0.2424, 0.4934, 0.865], ["Si", 0.1848, 0.3411, 0.7745], ["O", 0.473, 0.8164, 0.445], ["O", 0.528, 0.7238, 0.2945], ["O", 0.7893, 0.5546, 0.2408], ["O", 0.2784, 0.4085, 0.824], ["Si", 0.2363, 0.1163, 0.7241], ["O", 0.2427, 0.1778, 0.4087], ["Si", 0.865, 0.4, 0.369], ["O", 0.7865, 0.8542, 0.628], ["O", 0.8029, 0.603, 0.7903], ["O", 0.7271, 0.1092, 0.7779], ["O", 0.0061, 0.0143, 0.4622], ["O", 0.0878, 0.3947, 0.8855], ["O", 0.1205, 0.1575, 0.5862], ["Si", 0.8986, 0.5461, 0.7716], ["O", 0.6699, 0.7224, 0.3999], ["O", 0.8252, 0.2578, 0.8561], ["O", 0.1931, 0.2149, 0.7528], ["O", 0.9298, 0.7544, 0.3895], ["Zr", 0.8871, 0.5716, 0.567], ["O", 0.0042, 0.0769, 0.2703], ["O", 0.129, 0.3865, 0.4229], ["O", 0.2309, 0.6797, 0.7413], ["Si", 0.4051, 0.0871, 0.5476], ["O", 0.0288, 0.6017, 0.8065], ["Si", 0.745, 0.4104, 0.2699], ["O", 0.9778, 0.3737, 0.3436], ["Si", 0.5708, 0.9443, 0.411], ["O", 0.5915, 0.2351, 0.798], ["O", 0.6566, 0.9618, 0.53], ["O", 0.7573, 0.4436, 0.5202], ["Si", 0.0811, 0.3305, 0.3664], ["Zr", 0.1396, 0.1379, 0.3279], ["Si", 0.9324, 0.993, 0.8318], ["O", 0.1462, 0.8681, 0.4487], ["Si", 0.8404, 0.6926, 0.2717], ["O", 0.5526, 0.92, 0.3512], ["O", 0.4852, 0.4219, 0.3433], ["O", 0.8126, 0.4613, 0.3256], ["O", 0.3607, 0.4896, 0.5777], ["Si", 0.7351, 0.2387, 0.8054], ["O", 0.3209, 0.0708, 0.4963], ["O", 0.7368, 0.6556, 0.3204], ["O", 0.3458, 0.6317, 0.6589], ["O", 0.5516, 0.2206, 0.542], ["O", 0.313, 0.0881, 0.8429], ["Zr", 0.0219, 0.88, 0.5079], ["O", 0.7973, 0.6331, 0.6141], ["O", 0.2225, 0.8393, 0.8189], ["O", 0.7341, 0.2533, 0.3839], ["O", 0.0886, 0.4957, 0.6678], ["O", 0.6502, 0.2824, 0.7008], ["Si", 0.4319, 0.626, 0.611], ["O", 0.3467, 0.5405, 0.9103], ["O", 0.7951, 0.8639, 0.8507], ["Si", 0.7581, 0.9764, 0.6405], ["O", 0.3706, 0.5997, 0.3913], ["O", 0.1776, 0.978, 0.7554], ["O", 0.8698, 0.9101, 0.3391], ["Si", 0.9742, 0.2677, 0.8533], ["O", 0.0479, 0.95, 0.8373], ["O", 0.2264, 0.6396, 0.4651], ["O", 0.08, 0.5969, 0.5755], ["O", 0.3988, 0.1875, 0.7258], ["O", 0.9073, 0.2321, 0.7091], ["O", 0.5821, 0.3225, 0.2759], ["Zr", 0.5137, 0.6044, 0.3506], ["O", 0.877, 0.4045, 0.6147], ["O", 0.1325, 0.7184, 0.3698], ["Zr", 0.0756, 0.659, 0.4424], ["O", 0.1891, 0.3409, 0.3248], ["Si", 0.3676, 0.6539, 0.4472], ["Si", 0.4642, 0.2871, 0.3167], ["O", 0.614, 0.6695, 0.79], ["O", 0.9173, 0.556, 0.7119], ["Si", 0.5374, 0.9111, 0.5707], ["Si", 0.6006, 0.353, 0.5075], ["O", 0.4554, 0.7478, 0.5742], ["Si", 0.5721, 0.8825, 0.2937], ["O", 0.4761, 0.1923, 0.3629], ["O", 0.1613, 0.9617, 0.3529], ["Si", 0.7225, 0.6977, 0.6454], ["Si", 0.8577, 0.947, 0.2796], ["O", 0.7301, 0.9704, 0.275], ["Si", 0.0437, 0.468, 0.6084], ["O", 0.5799, 0.305, 0.4483], ["O", 0.4236, 0.5829, 0.4854], ["Si", 0.1875, 0.9614, 0.8153], ["O", 0.6145, 0.962, 0.6246], ["Si", 0.0607, 0.7983, 0.3495], ["O", 0.9929, 0.7534, 0.294], ["Si", 0.6772, 0.5954, 0.7576], ["O", 0.5716, 0.435, 0.7503], ["O", 0.8288, 0.8265, 0.5161], ["O", 0.0719, 0.3553, 0.5861], ["O", 0.257, 0.6289, 0.8371], ["O", 0.9651, 0.1244, 0.867], ["Si", 0.1742, 0.061, 0.6084], ["O", 0.0839, 0.9174, 0.5801], ["O", 0.5124, 0.0524, 0.4239], ["Zr", 0.1185, 0.2206, 0.4543], ["O", 0.914, 0.0342, 0.7748], ["O", 0.1703, 0.0725, 0.6691], ["O", 0.2343, 0.4529, 0.7311], ["O", 0.835, 0.38, 0.7751], ["H", 0.0949, 0.3827, 0.2611], ["H", 0.0156, 0.2443, 0.2372], ["H", 0.8838, 0.333, 0.2401], ["H", 0.521, 0.9761, 0.2297], ["H", 0.6699, 0.6402, 0.9125], ["H", 0.4508, 0.7594, 0.8523], ["H", 0.2948, 0.1465, 0.8632], ["H", 0.4409, 0.563, 0.9053]]}, "definitions": "The barrier for holes is the channel's valence edge less the insulator's, and that for electrons is the insulator's conduction edge less the channel's. By our own rule, the glass's valence edge passes over one filled level for every 20 anions, which in oxides usually puts it 0.2 to 0.7 eV under the highest, and with nitrogen can put it further. Its conduction edge passes over up to as many empty levels that are spread over fewer than ten atoms.", "run_times": ["r²SCAN and HSE06 on the channel in our DFT code, 2 runs (3 to 12 atoms): 24 to 45 s each on 16 vCPUs (AMD EPYC, Intel Xeon).", "melt, quench and vibrations of the glass with PET-MAD, 6 runs (105 atoms): 2,096 to 2,919 s each on 4 vCPUs (AMD EPYC).", "r²SCAN relaxation of the glass in our DFT code, 6 runs (105 atoms): 147 to 298 s each on 16 vCPUs (AMD EPYC, Intel Xeon).", "levels of the glass in our DFT code, once with HSE06 and twice with dielectric-dependent PBE0, 6 runs (105 atoms): 172 to 448 s each on 16 vCPUs (AMD EPYC, Intel Xeon).", "melt and quench of the film with PET-MAD, 16 runs (147 atoms): 1,331 to 2,833 s each on 4 vCPUs (AMD EPYC, Intel Xeon).", "relaxation of the sheet on the film with PET-MAD and D3, 16 runs (183 atoms): 484 to 774 s each on 4 vCPUs (AMD EPYC).", "r²SCAN+rVV10 relaxation of the stack in our DFT code, 16 runs (183 atoms): 76 to 252 s each on 16 vCPUs (AMD EPYC, Intel Xeon)."]}